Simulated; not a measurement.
{"formula": "CrTiO4", "space_group": "P2_1/c", "property": "electric field gradients and quadrupole couplings", "method": {"name": "r²SCAN+U (U = 1 eV on Cr and 1.4 eV on Ti)", "program": "dft", "known_error": "In our tests on 74 crystals, none a known magnet or with a U, 83 quadrupole couplings lay typically 10% from the measured ones, but small ones can be far off, and in four salts with nearly degenerate d orbitals Fe's Mössbauer splittings were mostly 1.6 to 3 times too large."}, "notes": ["The gradients are for atoms at rest. Vzz is the tensor's principal value of largest size. A coupling is the size of eQVzz/h, for the isotope's tabulated quadrupole moment Q (Stone, IAEA, INDC(NDS)-0833, 2021). A site's number counts its element's sites in the structure's order.", "The gradients are those of the magnetic state, whose order, uneven filling of the orbitals or slight distortion can give a site a gradient or an asymmetry that the structure's symmetry forbids. Where it makes a site's atoms differ, the largest is given. An NQR line leaves out the hyperfine field of that order, which would split it.", "The remaining notes are on the crystal's structure and ground state.", "r²SCAN+U can choose the wrong magnetic order, or give one to a crystal that really has none."], "caution": "Some of these results are doubtful; see the notes after them.", "values": {"sites": {"Cr": {"Vzz_1e21_V_per_m2": -6.51, "asymmetry": 0.25, "isotope": "53Cr", "quadrupole_coupling_size_MHz": 23.6, "highest_NQR_line_MHz": 11.9}, "Ti": {"Vzz_1e21_V_per_m2": 3.25, "asymmetry": 0.31, "Vzz_axis": "at 70° to its shortest bond (to O)", "isotope": "49Ti", "quadrupole_coupling_size_MHz": 19.4, "highest_NQR_line_MHz": 4.11}, "O1": {"Vzz_1e21_V_per_m2": 3.9, "asymmetry": 0.13, "isotope": "17O", "quadrupole_coupling_size_MHz": 2.41, "highest_NQR_line_MHz": 0.721}, "O2": {"Vzz_1e21_V_per_m2": 3.91, "asymmetry": 0.7, "isotope": "17O", "quadrupole_coupling_size_MHz": 2.42, "highest_NQR_line_MHz": 0.673}}}, "structure": {"cell": {"a": 5.387, "b": 4.504, "c": 5.369, "beta": 113.5}, "sites": [["Cr", "2a", 0, 0, 0], ["Ti", "2d", 0.5, 0, 0.5], ["O", "4e", 0.1459, 0.2048, 0.3473], ["O", "4e", 0.3452, 0.6932, 0.649]], "relaxed_in": "r²SCAN+U (U = 1 eV on Cr and 1.4 eV on Ti)", "starting_structure": "a calculated one from the Alexandria database"}, "ground_state": {"method": "r²SCAN+U", "program": "dft", "energy_above_hull_meV_per_atom": 50, "magnetic_order": "ferromagnetic"}, "notes_on_the_results": {"notes": ["At Cr, O1 and O2, a coarser mesh of k-points may change the gradient by up to a quarter, or by 0.04 × 10²¹ V/m² where it is small.", "The remaining notes are on the crystal's structure and ground state.", "The electrons with a U may settle in several states, and this is the lowest that a search found in this cell.", "The crystal comes out as a metal with its U, which suits insulators: a U favours moments, and an order of charges or orbitals that would open a gap can be missed."]}, "run_times": {"this_property": ["r²SCAN+U single point with electric field gradients, 2 runs (12 atoms, spin-polarised): 40 s (756 k-points) and 72 s (1,540 k-points) on 16 vCPUs (AMD EPYC)."]}}